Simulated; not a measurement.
{"formula": "Na2Au2P2S6", "space_group": "C2", "property": "refractive index and optical absorption", "method": {"name": "r²SCAN by independent particles, moved to HSE06's gap, without excitons, local fields, phonons or spin–orbit coupling", "program": "dft", "known_error": "In our tests on 54 crystals with direct gaps over 1.2 eV, it missed the refractive index measured below the gap by 3% on average, while Abbe numbers were about a quarter too high, and absorption near the edge was often only half the measured."}, "notes": ["Local fields, which are strong in a molecule or a molecular ion, would lower the index most along its bonds, and can halve the birefringence. If p, d or f levels of Au form a band edge, spin–orbit coupling mixes them, which can shrink the spread between polarisations.", "The onsets share the error of HSE06's gap. In our tests on 150 semiconductors to which it gave 1 to 4 eV, HSE06 missed the measured gap by 0.3 eV on average, and was up to about 1 eV too narrow in ionic ones.", "Coordinates of k are in the reciprocal axes of the conventional cell.", "The remaining notes are on the crystal's structure and ground state.", "The gap in r²SCAN is typically 20 to 30% too narrow, by our tests.", "With spin–orbit coupling a gap in r²SCAN is usually too narrow, so it needn't be nearer the real one than the gap without."], "caution": "Some of these results are doubtful; see the notes after them.", "values": {"refractive_index_at_long_wavelengths": 2.38, "electronic_permittivity": 5.67, "refractive_index_at_589_nm": 2.54, "refractive_index_at_589_nm_by_polarisation": {"at 20° from a": 2.41, "at 10° from c": 2.56, "along b": 2.65}, "birefringence_at_long_wavelengths": 0.133, "birefringence_at_589_nm": 0.233, "abbe_number": 9.0, "onset_of_direct_absorption_at_1_per_μm_eV": 2.81, "onset_above_band_gap_eV": 0.1, "onset_of_direct_absorption_at_10_per_μm_eV": 3.22, "direct_absorption_at_589_nm_per_μm": 0, "efficiency_of_an_ideal_solar_cell_0.5_μm_thick_by_direct_absorption_percent": 6.6}, "structure": {"cell": {"a": 12.328, "b": 6.536, "c": 7.884, "beta": 120.83}, "sites": [["Na", "4c", 0.2111, 0, 0.7415], ["Au", "2a", 0, 0.2126, 0], ["Au", "2a", 0, 0.7342, 0], ["P", "4c", 0.0257, 0.4979, 0.6598], ["S", "4c", 0.0222, 0.2027, 0.3097], ["S", "4c", 0.1001, 0.709, 0.3404], ["S", "4c", 0.208, 0.5635, 0.8307]], "relaxed_in": "r²SCAN", "starting_structure": "a guess, made by putting other elements into another crystal's structure, and relaxing or resizing it with learned potentials"}, "ground_state": {"method": "r²SCAN", "program": "dft", "energy_above_hull_meV_per_atom": 4, "magnetic_order": "none"}, "notes_on_the_results": {"notes": ["Every transition is moved up by 0.55 eV, which makes the least direct gap 2.81 eV, as in HSE06. The band gap in HSE06 is 2.72 eV, and without phonons nothing is absorbed between the two.", "The transition across r²SCAN's least direct gap, at a point near k = (0.77, 0.01, −0.6), is allowed: its Kane energy 2|p|²/m is 2.70 eV, as a mean over polarisations.", "Some polarisation reaches 1 per μm at 2.81 eV, and at 3.40 eV all of them do, a spread of 0.59 eV. The first polarisation lies along b and the last at 56° from a, 90° apart.", "Up to 10 eV, the mean ε₂, smoothed by 0.1 eV, has peaks of 8.0 at 6.0 eV and 5.7 at 8.7 eV.", "Sunlight (AM1.5G) offers 3.8 mA/cm² above the band gap of 2.72 eV, of which a film 500 nm thick on a mirror, with no reflection at its front, absorbs 3.0 by direct transitions. With only the radiative loss of a perfect absorber with that gap, a film's efficiency would be 6.6%.", "Spin–orbit coupling, which is left out, narrows the least direct gap by 0.17 eV, and may move the onsets by as much. The Abbe number would be lower, with the edge so near to blue light.", "The remaining notes are on the crystal's structure and ground state.", "The crystal's relaxation began in space group P1 with 12 atoms in the primitive cell, and ended within 0.03 Å of the higher symmetry of space group C2."]}, "run_times": {"this_property": ["HSE06 single point with band energies (12 atoms, 48 k-points, bands at 7 k-points): 42 s on 16 vCPUs (Intel Xeon).", "r²SCAN single point with independent-particle optics (12 atoms, 80 k-points, 103 bands, k·p interpolation between the k-points): 3.4 min on 4 vCPUs (Intel Xeon).", "r²SCAN single point with independent-particle optics (12 atoms, 80 k-points, 1 k-point for the optics, 21 empty bands): 81 s on 4 vCPUs (Intel Xeon).", "Together these used 30 vCPU-minutes."]}}